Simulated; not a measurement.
{"formula": "InSbSe2", "space_group": "R-3m", "property": "lattice thermal conductivity", "of": {"temperature_K": 300}, "method": {"name": "the phonons' Boltzmann equation with three-phonon, four-phonon and isotope scattering but none by electrons, and wave-like tunnelling between branches, on forces from r²SCAN+rVV10", "program": "The DFT code, phono3py 4.13 and FourPhonon 1.3, with our own scripts for the force constants", "known_error": "In our test of r²SCAN near 300 K on 7 crystals with such strongly damped phonons, it was typically a factor of 1.4 from the measured value, and mostly too low. None of those was a metal or a magnet, or held hydrogen."}, "notes": ["The crystal is taken as perfectly ordered, and any mixing of its elements on one kind of site, as in a solid solution, would usually lower the conductivity, and greatly if their masses differ widely.", "The conductivity is a mean over directions, for the perfect lattice as it is at 0 K, whether or not that survives to this temperature.", "The force constants were fitted to the forces in 108 randomly displaced supercells, without the long-range forces of Born charges, which need a gap.", "The strongest bonds set the cubic forces' share, which says little of a loosely held atom.", "The carriers' medians are weighted by the heat that each mode carries, and that of the free path needn't be the product of the other two. These medians follow whichever modes still carry the heat, so more scattering can raise them.", "Branches are counted from the lowest at each wavevector.", "The phonons' mesh has 3,969 wavevectors, and a listed mode's share of the heat is that of all its equivalent wavevectors together. The modes nearest Γ also stand for the longer waves that the mesh misses, so their shares, and those of the lowest frequencies, depend on the mesh. The four-phonon rates are sampled at random, so the lifetime and share of a mode that is scattered mostly that way can be far off.", "Tunnelling between branches is in the conductivity, and is left out of the shares of the heat and of the medians.", "The heat capacity and the diffusivity too are the vibrations' alone.", "The supercells' electrons are smeared by 0.2 eV, which weakens any anomaly that comes from the Fermi surface.", "Wavevectors q are in the reciprocal axes of the conventional cell.", "The values leave out spin–orbit coupling."], "caution": "Some of these results are doubtful; see the notes after them.", "structure": {"cell": {"a": 4.182, "c": 21.112}, "sites": [["In", "3a", 0, 0, 0], ["Sb", "3b", 0, 0, 0.5], ["Se", "6c", 0, 0, 0.2445]], "relaxed_in": "r²SCAN+rVV10", "starting_structure": "a calculated one from the Alexandria database"}, "values": {"conductivity_W_per_m_K": 1.1, "conductivity_by_axis_W_per_m_K": {"a": 1.2, "b": 1.2, "c": 0.93}, "isotopically_pure_conductivity_W_per_m_K": 1.1, "conductivity_in_100_nm_grains_W_per_m_K": 1.1, "conductivity_by_axis_within_one_100_nm_grain_W_per_m_K": {"a": 1.2, "b": 1.2, "c": 0.84}, "frequency_below_which_heat_is_carried_in_100_nm_grains_cm-1": {"50%": 44, "90%": 110}, "percent_of_heat_by_the_lowest_three_branches_in_100_nm_grains": 66, "lattice_thermal_diffusivity_mm2_per_s": 0.75, "isochoric_heat_capacity_MJ_per_m3_K": 1.53, "heat_carriers": {"median_free_path_nm": 5.6, "median_speed_km_per_s": 1.8, "median_lifetime_ps": 2.9, "percent_of_heat_capacity_that_carries_half_the_heat": 3.7}, "frequency_below_which_heat_is_carried_cm-1": {"50%": 42, "90%": 106}, "percent_of_heat_by_frequency_cm-1": {"0 to 20": 18, "20 to 40": 28, "40 to 60": 24, "60 to 80": 8, "80 to 100": 9, "100 to 120": 6, "120 to 140": 4, "over 140": 3}, "percent_of_heat_by_branch": {"1": 34, "2": 21, "3": 14, "4": 2, "5": 5, "6": 3, "7 to 12": 20}, "modes_that_carry_the_most_heat": [{"branch": 3, "at": "q = (1/21, 0, 0)", "equivalent_wavevectors": 6, "frequency_cm-1": 17, "speed_km_per_s": 4.1, "lifetime_ps": 14, "percent_of_heat": 2.5}, {"branch": 2, "at": "q = (1/21, 1/21, 1/3)", "equivalent_wavevectors": 12, "frequency_cm-1": 15, "speed_km_per_s": 2.8, "lifetime_ps": 13, "percent_of_heat": 1.7}, {"branch": 2, "at": "q = (1/21, 0, 0)", "equivalent_wavevectors": 6, "frequency_cm-1": 9, "speed_km_per_s": 2.6, "lifetime_ps": 24, "percent_of_heat": 1.7}, {"branch": 1, "at": "q = (1/21, 0, 0)", "equivalent_wavevectors": 6, "frequency_cm-1": 8, "speed_km_per_s": 2.5, "lifetime_ps": 20, "percent_of_heat": 1.3}, {"branch": 1, "at": "q = (1/21, 1/21, 1/3)", "equivalent_wavevectors": 12, "frequency_cm-1": 15, "speed_km_per_s": 2.7, "lifetime_ps": 9.6, "percent_of_heat": 1.2}, {"branch": 1, "at": "q = (0, 1/21, 1/3)", "equivalent_wavevectors": 6, "frequency_cm-1": 9, "speed_km_per_s": 1.8, "lifetime_ps": 31, "percent_of_heat": 1.1}, {"branch": 1, "at": "q = (2/21, 1/21, 0)", "equivalent_wavevectors": 12, "frequency_cm-1": 14, "speed_km_per_s": 2.3, "lifetime_ps": 14, "percent_of_heat": 1.1}, {"branch": 2, "at": "q = (1/21, 0, 1/3)", "equivalent_wavevectors": 6, "frequency_cm-1": 10, "speed_km_per_s": 1.7, "lifetime_ps": 27, "percent_of_heat": 0.8}], "heat_capacity_weighted_anharmonic_linewidth_percent_of_frequency": 7.6, "cubic_forces_at_classical_thermal_displacements_percent_of_harmonic": 27, "four_phonon_percent_of_heat_carrying_phonons_scattering": 19, "tunnelling_percent_of_conductivity": 20}, "ground_state": {"method": "r²SCAN+rVV10", "program": "dft", "energy_above_hull_meV_per_atom": 162, "magnetic_order": "none"}, "notes_on_the_results": {"notes": ["In r²SCAN+rVV10 the crystal has no gap, or one of under 0.1 eV. Heat that electrons carry, which is most of a good metal's, is left out, and so is their scattering of phonons. In our test, InAs, InSb and black phosphorus, whose calculated gaps are under 0.1 eV, came within 13% of their measured conductivities. Cu, TiC and θ-TaN came within 15% of the lattice's part in published calculations that have that scattering, but W was 4 times as high. Al was about 2 to 3.5 times as high as published even without it. TiN, HfN, TaC and NbC, which were checked for their high values, were 4 to 9 times as high as published lattice parts.", "The conductivity would be 23% higher without four-phonon scattering, and unchanged in the relaxation-time approximation.", "Our own correction for the longest sound waves, which phono3py's mesh samples poorly, gives 4% of the conductivity.", "The grains' walls are taken to scatter every phonon. The conductivity in grains includes 0.23 W/(m K) of tunnelling, which was calculated again with the walls' scattering added to the modes' widths. The values by axis within one grain include tunnelling.", "Tunnelling isn't calculated again for the mean values without four-phonon scattering and with one isotope of each element, but is held at 0.23 W/(m K).", "By the fitted force constants, the lowest optical mode at Γ is 32 cm⁻¹, moving the atoms mostly perpendicular to c, with 53% of its kinetic energy on Sb and 47% on Se; and the lowest mode of the waves that double the cell, at q = (0, 0, 3/2), is 36 cm⁻¹, moving the atoms mostly perpendicular to c, with 78% of its kinetic energy on Sb and 22% on Se. Under 40 cm⁻¹ the fit can be off by tens of cm⁻¹, and can hide a weak instability. A mode can be low because its atoms are heavy, so these shares needn't show which atom is held most loosely. But a separate calculation by frozen waves gave 13 cm⁻¹ for the lowest optical mode at Γ and 26 cm⁻¹ for the lowest mode of the waves that double the cell. So at least one of the two calculations is off there, and the conductivity may be too.", "At 300 K its phonons are strongly damped. Heat then also shifts their frequencies, which is left out, and can change the value by a third or more.", "A separate calculation of its harmonic spectrum, by frozen waves, found no imaginary mode at its own wavevectors."]}, "run_times": {"this_property": ["Drawing of randomly displaced supercells: 1 s on 4 vCPUs (AMD EPYC).", "r²SCAN+rVV10 single point, 108 runs: from 7 s (16 atoms, 48 k-points) to 50 s (32 atoms, 60 k-points) on 16 vCPUs, summing to 38 min.", "r²SCAN+rVV10 single point, 4 runs (16 atoms, 3×3×3 k-mesh): 21 to 26 s each on 4 vCPUs (AMD EPYC), summing to 95 s.", "phono3py and FourPhonon, phonon Boltzmann transport with three-phonon scattering and randomly sampled four-phonon processes, after a fit of force constants to given forces (4 atoms, 3,969 three-phonon q-points): 3.1 min on 16 vCPUs (Intel Xeon).", "Together these used 11 vCPU-hours."]}}